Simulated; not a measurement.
{"formula": "Y2RhSn", "space_group": "P2_1/m", "property": "Bader charges", "method": {"name": "r²SCAN, with Bader's analysis of the density", "program": "our DFT code", "known_error": "In our tests on over 100 crystals, our DFT code's and VASP's mean charges of an element differed by 0.01 e in the median, and by about 0.3 e at most, in perchlorates, where our DFT code's match a calculation with all the electrons."}, "notes": ["A Bader charge is not an oxidation state: in a salt it's usually smaller, and in an alloy it also counts how the atoms share the space.", "Our own script averages the atoms' charges, and gives any maximum of the density on a bond between two like atoms of a non-metal or metalloid to those atoms.", "Electrons between the atoms, as in an electride, count as an atom's unless the density has a maximum there.", "The values leave out spin–orbit coupling."], "structure": {"cell": {"a": 6.247, "b": 3.902, "c": 8.704, "beta": 110.13}, "sites": [["Y", "2e", 0.1747, 0.25, 0.3923], ["Y", "2e", 0.7456, 0.25, 0.9555], ["Rh", "2e", 0.1175, 0.25, 0.7959], ["Sn", "2e", 0.6278, 0.25, 0.2952]], "relaxed_in": "r²SCAN", "starting_structure": "a calculated one from the Alexandria database"}, "values": {"mean_charges_e": {"Y": 1.6, "Rh": -1.94, "Sn": -1.26}, "mean_basin_volumes_Å3": {"Y": 17.2, "Rh": 29.9, "Sn": 35.4}}, "ground_state": {"method": "r²SCAN", "program": "our DFT code", "energy_above_hull_meV_per_atom": 40, "magnetic_order": "none"}, "run_times": {"this_property": ["Our DFT code, r²SCAN single point with Bader charges (8 atoms, 432 k-points): 11 s on 16 vCPUs (AMD EPYC)."]}}